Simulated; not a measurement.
{"formula": "Sc5Ge3", "space_group": "P6_3/mcm", "property": "relaxed structure and ground state", "method": {"name": "vdW-DF2", "program": "VASP 6.6.1", "in_general": "The crystal is relaxed with density functional theory in VASP, a plane-wave PAW code, using vdW-DF2, a nonlocal van der Waals functional, with spin. DFT starts from a learned potential's guess (PET-MAD or PET-OMat) where that lies near the starting structure, and from the starting structure too where the guess goes far. A few collinear magnetic orders are tried wherever a moment survives, and the relaxation keeps the starting symmetry unless such an order lowers it. All this is at 0 K, for perfectly ordered crystals, without zero-point energy, spin–orbit coupling or a Hubbard U. VASP gives the energies, forces and stresses, and our own optimiser moves the atoms and the cell, with the stress corrected for the finite cutoff."}, "values": {"volume_Å3_per_atom": 21.27, "density_g_per_cm3": 4.32, "formation_energy_eV_per_atom": -0.708, "band_gap_eV": 0.0, "magnetic_order": "none"}, "structure": {"cell": {"a": 8.075, "c": 6.026}, "sites": [["Sc", "4d", "1/3", "2/3", 0], ["Sc", "6g", 0.2389, 0, 0.25], ["Ge", "6g", 0.6081, 0, 0.25]], "relaxed_in": "vdW-DF2", "starting_structure": "a calculated one from the Materials Project", "before_relaxation": {"space_group": "P6_3/mcm", "cell": {"a": 7.943, "c": 5.912}, "sites": [["Sc", "4d", "1/3", "2/3", 0], ["Sc", "6g", 0.2408, 0, 0.25], ["Ge", "6g", 0.6067, 0, 0.25]]}}, "notes_on_the_results": {"notes": ["Relaxed Sc₅Ge₃: space group P6_3/mcm, 16 atoms in the primitive cell, 21.27 Å³ per atom, 4.32 g/cm³", "Neighbours: Sc1 has 6 Ge at 2.91 Å and 8 Sc (2 at 3.01 and 6 at 3.49 Å). Sc2 has 5 Ge (2 at 2.76, 1 at 2.98 and 2 at 3.26 Å) and 10 Sc (2 at 3.34, 4 at 3.49 and 4 at 3.58 Å). Ge has 9 Sc at 2.76 to 3.26 Å. The shortest Ge–Ge distance is 3.48 Å.", "Formation energy: −0.708 eV per atom, from hcp Sc (space group P6_3/mmc) and Ge (space group Fd-3m).", "Magnetism: no moments. No lower state came from starting with parallel spins.", "Band gap (vdW-DF2): none, so it is a metal. The density of states at the Fermi level, averaged over about 0.1 eV, is 0.61 per eV per atom."]}, "run_times": {"this_calculation": ["VASP, vdW-DF2 single point, 4 runs (16 atoms): from 1.7 min (3×3×3 k-mesh, spin-polarised, light settings) to 3.6 min (175 k-points) on 32 vCPUs, summing to 10 min.", "The learned potential PET-OMat, finite-difference Hessian to precondition DFT's relaxation (16 atoms): 12 s on 4 vCPUs (Intel Xeon).", "VASP, vdW-DF2 relaxation (16 atoms, 80 k-points, 4 steps): 7.4 min on 32 vCPUs (AMD EPYC).", "VASP, vdW-DF2 single point with band energies (16 atoms, 175 k-points, bands at 64 k-points): 8.3 min on 32 vCPUs (AMD EPYC).", "Together these used 14 vCPU-hours."]}}